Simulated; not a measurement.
{"formula": "Zr4Pd3Pt", "space_group": "Pm", "property": "electric field gradients and quadrupole couplings", "method": {"name": "r²SCAN", "program": "our DFT code", "known_error": "These runs use's own PAW data, which differ from the ground state's."}, "notes": ["The gradients are for atoms at rest. Vzz is the tensor's principal value of largest size. A coupling is the size of eQVzz/h, for the isotope's tabulated quadrupole moment Q (Stone, IAEA, INDC(NDS)-0833, 2021). A site's number counts its element's sites in the structure's order.", "Spin–orbit coupling is left out, which can move the gradients at and beside Pt. In our tests it moved some heavy elements' by next to nothing, and Bi's in Bi₂Se₃ by over half.", "We haven't compared a gradient at Pt with measurement, so the known error doesn't cover it."], "caution": "Some of these results are doubtful; see the notes after them.", "values": {"sites": {"Zr1": {"Vzz_1e21_V_per_m2": 6.55, "asymmetry": 0.65, "isotope": "91Zr", "quadrupole_coupling_size_MHz": 27.9, "highest_NQR_line_MHz": 7.82}, "Zr2": {"Vzz_1e21_V_per_m2": 6.22, "asymmetry": 0.62, "isotope": "91Zr", "quadrupole_coupling_size_MHz": 26.5, "highest_NQR_line_MHz": 7.46}, "Zr3": {"Vzz_1e21_V_per_m2": 7.1, "asymmetry": 0.88, "isotope": "91Zr", "quadrupole_coupling_size_MHz": 30.2, "highest_NQR_line_MHz": 8.14}, "Zr4": {"Vzz_1e21_V_per_m2": -6.3, "asymmetry": 0.65, "isotope": "91Zr", "quadrupole_coupling_size_MHz": 26.8, "highest_NQR_line_MHz": 7.51}, "Pd1": {"Vzz_1e21_V_per_m2": 8.05, "asymmetry": 0.07, "isotope": "105Pd", "quadrupole_coupling_size_MHz": 128, "highest_NQR_line_MHz": 38.5}, "Pd2": {"Vzz_1e21_V_per_m2": 8.24, "asymmetry": 0.12, "isotope": "105Pd", "quadrupole_coupling_size_MHz": 131, "highest_NQR_line_MHz": 39.3}, "Pd3": {"Vzz_1e21_V_per_m2": 8.0, "asymmetry": 0.41, "isotope": "105Pd", "quadrupole_coupling_size_MHz": 128, "highest_NQR_line_MHz": 37.2}, "Pt": {"Vzz_1e21_V_per_m2": 23.0, "asymmetry": 0.05, "Vzz_axis": "at 89° to its shortest bond (to Zr)"}}}, "structure": {"cell": {"a": 5.418, "b": 4.41, "c": 6.372, "beta": 90.04}, "sites": [["Zr", "1a", 0, 0, 0], ["Zr", "1a", 0.2038, 0, 0.495], ["Zr", "1b", 0.4921, 0.5, 0.8538], ["Zr", "1b", 0.7087, 0.5, 0.3535], ["Pd", "1a", 0.5141, 0, 0.1289], ["Pd", "1a", 0.6928, 0, 0.634], ["Pd", "1b", 0.0029, 0.5, 0.723], ["Pt", "1b", 0.1959, 0.5, 0.2209]], "relaxed_in": "r²SCAN", "starting_structure": "a guess, made by putting other elements into another crystal's structure, and relaxing or resizing it with learned potentials"}, "ground_state": {"method": "r²SCAN", "program": "our DFT code", "energy_above_hull_meV_per_atom": 6, "magnetic_order": "none"}, "notes_on_the_results": {"notes": ["By Löwdin's projections in our DFT code, Pt's d orbitals hold 8.86 electrons, and dxy + dx²−y² − (dxz + dyz)/2 − dz² is −0.05, with z along the axis of Vzz. These counts move charge from anions to cations, so they compare only between sites with like neighbours, and to about 0.03 electron. A positive imbalance makes Vzz more positive, but uneven p orbitals, which aren't counted, often outweigh it.", "The gradient at Pd1, Pd2, Pd3 and Pt is what is left of large parts that cancel. In our repeats of gradients over 0.3 × 10²¹ V/m² that passed our other checks, our DFT code's and VASP's sizes differed by over a quarter at 3 of 36 sites of Pd.", "At Zr1, Zr2, Zr3, Zr4, Pd1, Pd2 and Pd3, a coarser mesh of k-points may change the gradient by up to a quarter, or by 0.04 × 10²¹ V/m² where it is small.", "Where the asymmetry is near 1, Vzz's sign and axis say little."]}, "run_times": {"this_property": ["Our DFT code, r²SCAN single point with electric field gradients (8 atoms, 2,574 k-points): 3.1 min on 16 vCPUs (Intel Xeon).", "Our DFT code, r²SCAN single point with electric field gradients on a coarser k-mesh as a check (8 atoms, 1,200 k-points): 2.9 min on 4 vCPUs (Intel Xeon).", "Our DFT code, r²SCAN single point (8 atoms, 560 k-points): 23 s on 16 vCPUs (AMD EPYC).", "Together these used 67 vCPU-minutes."]}}